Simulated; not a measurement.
{"formula": "Bi3SbTe6", "space_group": "R-3m", "property": "quasiparticle band gap", "method": {"name": "G₀W₀ from r²SCAN, without phonons or spin–orbit coupling", "program": "dft", "known_error": "In our tests on nine simple compounds of Tl, Pb or Bi, G₀W₀ from r²SCAN was 0.7 eV too wide on average without spin–orbit coupling."}, "notes": ["Spin–orbit coupling on Bi, Sb and Te can narrow the gap by tenths of an eV or more where their p or d states form a band edge, above all a degenerate one.", "The DFT code gives the quasiparticle levels, and our own scripts extrapolate them in plane waves and k-points and interpolate them onto a denser mesh of k-points.", "The remaining notes are on the crystal's structure and ground state.", "The ground state's band edges weren't searched for again with spin–orbit coupling, so its gap with that may be too wide. The ground state's two gaps alone don't show whether spin–orbit coupling has inverted the bands."], "caution": "Some of these results are doubtful; see the notes after them.", "values": {"band_gap_eV": 0.76, "gap_type": "direct", "valence_top_at": "Γ", "conduction_bottom_at": "Γ", "least_direct_gap_eV": 0.76, "numerical_error_eV": 0.06, "quasiparticle_weight_at_valence_top": 0.76, "quasiparticle_weight_at_conduction_bottom": 0.77, "gap_between_the_same_states_in_r²SCAN_eV": 0.58, "gap_between_the_same_states_with_bare_exchange_eV": 4.2, "band_gap_with_spin_orbit_eV": null}, "structure": {"cell": {"a": 8.737, "c": 31.327}, "sites": [["Bi", "18h", 0.1659, 0.8341, 0.7316], ["Sb", "6c", 0, 0, 0.3972], ["Te", "3a", 0, 0, 0], ["Te", "6c", 0, 0, 0.2126], ["Te", "9e", 0.5, 0, 0], ["Te", "18h", 0.162, 0.838, 0.5481]], "relaxed_in": "r²SCAN+rVV10", "starting_structure": "an ordered model of a disordered alloy, made by putting other elements into a structure from the Materials Project or the Crystallography Open Database and relaxing it with the learned potential PET-OMat"}, "ground_state": {"method": "r²SCAN+rVV10", "program": "dft", "energy_above_hull_meV_per_atom": 0, "band_gap_eV": 0.56, "band_gap_with_spin_orbit_eV": 0.15, "magnetic_order": "none"}, "notes_on_the_results": {"notes": ["G₀W₀ starts from r²SCAN without rVV10, whose gap on this structure is 0.58 eV.", "On 9 k-points, with the screening and the empty bands cut off at 100 eV, G₀W₀'s gap is an unconverged 0.65 eV. Extrapolating the mesh, from 4 and 9 points, changes that by +0.03 eV. Extrapolating the basis, by runs with harder PAW files and cutoffs of up to 260 eV on a coarser mesh, and by a remainder that is fitted to higher cutoffs in small cells, changes it by +0.08 eV. The numerical error is about ±0.06 eV, mostly from the basis.", "The gap with spin–orbit coupling isn't given as a value. The coupling leaves r²SCAN with a least direct gap of 0.18 eV, too narrow to rule out an inversion of the bands. Adding its shifts all the same would leave 0.29 eV, which may be far out. If the bands are inverted, the shifts go to the wrong states, and that figure is too wide by about twice r²SCAN's inverted gap."]}, "run_times": {"this_property": ["G₀W₀@r²SCAN quasiparticle energies with their ground state, 3 runs (20 atoms): from 37 s (4 k-points, 1,723 bands, 100 eV screening cutoff) to 77 s (1 k-point, 3,508 bands, 165 eV screening cutoff) on 16 vCPUs (Intel Xeon), summing to 3.0 min.", "G₀W₀@r²SCAN quasiparticle energies with their ground state, 2 runs (20 atoms, 1 k-point): 52 s (1,723 bands, 100 eV screening cutoff) and 94 s (1,872 bands, 105 eV screening cutoff) on 4 vCPUs (Intel Xeon).", "G₀W₀@r²SCAN quasiparticle energies with their ground state (20 atoms, 1 k-point, 6,757 bands, 260 eV screening cutoff): 2.2 min on 60 vCPUs (AMD EPYC).", "r²SCAN+rVV10 single point with band energies (20 atoms, 36 k-points, bands at 2 k-points): 18 s on 4 vCPUs (Intel Xeon 6975P-C).", "r²SCAN+rVV10 single point with band energies (20 atoms, 36 k-points, bands at 1 k-point): 6 s on 16 vCPUs (AMD EPYC).", "r²SCAN single point (20 atoms, 16 k-points): 9 s on 4 vCPUs (AMD EPYC).", "r²SCAN single point (20 atoms, 108 k-points): 12 s on 16 vCPUs (AMD EPYC).", "r²SCAN single point with band energies, 2 runs (20 atoms, 36 k-points): 12 s (bands at 14 k-points) and 15 s (bands at 39 k-points) on 16 vCPUs (AMD EPYC).", "r²SCAN single point with band energies, 2 runs (20 atoms): 11 s (36 k-points, bands at 1 k-point) and 32 s (25 k-points, bands at 8 k-points) on 4 vCPUs.", "r²SCAN+SOC single point with band energies (20 atoms, 25 k-points, with a search for the band edges over many further k-points): 6 s on one H100 GPU.", "r²SCAN+SOC single point with band energies (20 atoms, 25 k-points, bands at 8 k-points): 19 s on 16 vCPUs (AMD EPYC).", "Together these used 3.5 vCPU-hours and 6 s of an H100."]}}